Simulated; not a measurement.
{"formula": "LiInSe2", "space_group": "Pna2_1", "property": "doping limits", "method": {"name": "r²SCAN+rVV10 supercells of the charged native defects, at one k-point, corrected for their size, and set against HSE06's band edges", "program": "VASP 6.6.1, with our DFT code for the band edges and the permittivity, and pydefect 0.10.1 for the correction", "known_error": "Where two crystals' limits differed by 0.75 eV or more, the one with the lower value had reached the higher measured carrier density in 26 of 26 p-type pairs, mostly against three oxides, and 36 of 47 n-type ones, and in wide gaps the limits can be too hopeful by 0.7 eV or more."}, "notes": ["The limits are from vacancies of Li, In and Se; interstitial Li, In and Se; the antisites Se on Li, Se on In, Li on Se, In on Se, In on Li and Li on In. Net charges are in brackets, with any spin. With its electrons paired, each is taken at its usual charges, or, if it has none, at growing charges of both signs, up to one that is too great for it, and beyond 4 only as far as its ions' full charges lead. Unpaired electrons are tried where one of those states has a level for them. A listed state needn't be the defect's stable one anywhere in the gap, and at a high charge may include carriers that the host traps beside it. The supercell has 48 atoms, and its images lie 9.9 Å apart. There, at one mean-value k-point, away from Γ, VASP relaxed 83 defect structures with PBEsol, and then, with r²SCAN+rVV10, each defect's best at each charge that it held. A relaxation stops, often at its first step in the second functional, once it is predicted to gain under 4 meV more in the first or 8 meV in the second, and that gain is counted. One that runs out of steps may have up to 50 meV left. The size correction (after Kumagai and Oba) uses a static permittivity of 7.5 to 8.4 by axis.", "A limit is the Fermi level at which the first of these native defects costs nothing, and says nothing of whether a dopant dissolves or is shallow.", "The remaining notes are on the crystal's structure and ground state.", "The gap in r²SCAN+rVV10 is typically 20 to 30% too narrow, by our tests."], "caution": "Some of these results are doubtful; see the notes after them.", "structure": {"cell": {"a": 7.22, "b": 8.419, "c": 6.824}, "sites": [["Li", "4a", 0.0872, 0.1233, 0], ["In", "4a", 0.0802, 0.6257, 0.0019], ["Se", "4a", 0.0811, 0.6307, 0.3823], ["Se", "4a", 0.0824, 0.121, 0.3722]], "relaxed_in": "r²SCAN+rVV10", "starting_structure": "a calculated one from the Materials Project"}, "values": {"host_band_gap_eV": 2.66, "p_type_limit_above_valence_band_eV": 0.57, "n_type_limit_below_conduction_band_eV": -0.04, "growth_for_these_limits": "the best for each doping"}, "ground_state": {"method": "r²SCAN+rVV10", "program": "our DFT code", "energy_above_hull_meV_per_atom": 0, "magnetic_order": "none"}, "notes_on_the_results": {"notes": ["Aligned by the mean electrostatic potential, HSE06's valence-band top lies 0.29 eV below r²SCAN+rVV10's, and its conduction-band bottom 0.19 eV above r²SCAN+rVV10's, whose gap is 2.17 eV with the supercell's settings. The chemical potentials are bounded by the crystal's competing phases, calculated in our DFT code with r²SCAN+rVV10 at 0 K. Any lower form of its own formula is ignored.", "p-type limit: 0.57 eV, counted from the valence-band top into the gap. With the Fermi level there, In on Li (2+) and interstitial Li (+) cost nothing. This is in the growth that favours p-type doping most, with chemical potentials, counted from the elements at 0 K, of −2.17 eV for Li, −1.94 eV for In and 0.00 eV for Se, in equilibrium with elemental Se.", "In that growth, with the Fermi level at the valence-band top, the formation energies, in the order in which the donors would pin it, are −1.14 eV for In on Li (2+), −0.57 eV for interstitial Li (+), 0.19 eV for interstitial In (3+), 0.38 eV for Se on Li (2+, spin 1/2), 0.67 eV for Se on Li (3+), 0.68 eV for Li on Se (3+), 0.61 eV for the Se vacancy (2+), 1.28 eV for In on Se (3+), 0.97 eV for interstitial In (2+, spin 1/2), 2.44 eV for In on Se (5+), 0.49 eV for Se on Li (+), 2.22 eV for In on Se (4+, spin 1/2), 0.60 eV for Se on In (+), 0.77 eV for In on Li (+, spin 1/2), 1.65 eV for Li on Se (2+, spin 1/2), 2.41 eV for In on Se (2+, spin 1/2), 1.83 eV for Li on Se (+), 1.94 eV for interstitial In (+), 2.17 eV for the Se vacancy (+, spin 1/2) and 3.26 eV for In on Se (+). Where a defect costs more at a greater charge, by these energies it never takes that charge with the Fermi level in the gap. For a lower form of In on Se (3+) there is only a rough estimate from PBEsol, by which it would pin the Fermi level later. In on Li (2+) has 4 Se at 2.59 Å, where Li had 4 Se at 2.54 Å.", "n-type limit: −0.04 eV, counted from the conduction-band bottom into the gap, and so inside the band. Only with the Fermi level there would the Li vacancy (−) and Li on In (2−) cost nothing. In a gap this wide, the error in that edge leaves it open whether n-type doping is hindered. This is in the growth that favours n-type doping most, with chemical potentials, counted from the elements at 0 K, of −1.55 eV for Li, −0.06 eV for In and −1.24 eV for Se, in equilibrium with solid InSe from the Materials Project.", "In that growth, with the Fermi level at the conduction-band bottom, the formation energies, in the order in which the acceptors would pin it, are 0.04 eV for the Li vacancy (−), 0.07 eV for Li on In (2−), 0.99 eV for the Se vacancy (2−), 1.75 eV for the In vacancy (3−), 2.13 eV for Li on Se (3−), 1.00 eV for the Se vacancy (−, spin 1/2), 3.01 eV for In on Se (3−), 2.01 eV for Li on Se (2−, spin 1/2), 2.10 eV for interstitial Se (2−), 3.22 eV for interstitial Se (3−, spin 1/2), 2.27 eV for In on Se (2−, spin 1/2), 2.36 eV for the In vacancy (2−, spin 1/2), 3.77 eV for Se on Li (3−), 3.09 eV for Se on Li (2−, spin 1/2), 1.62 eV for Li on In (−, spin 1/2), 1.64 eV for In on Se (−), 1.93 eV for Li on Se (−), 2.41 eV for Se on Li (−) and 2.81 eV for interstitial Se (−, spin 1/2). Where a defect costs more at a greater charge, by these energies it never takes that charge with the Fermi level in the gap. For a lower form of Li on Se (3−) and a lower form of In on Se (3−) there is only a rough estimate from PBEsol, by which each would pin the Fermi level later. Around the Li vacancy (−), its 4 nearest Se (at first 2.54 Å away) move about 0.15 Å inwards.", "HSE06 often falls short in a gap this wide. DD-RSH-CAM, a hybrid whose exact exchange follows the crystal's screening in r²SCAN, puts the band edges 3.3 eV apart, by our DFT code and without spin–orbit coupling. With its edges in place of HSE06's, the same defects would give a p-type limit of 0.90 eV and an n-type limit of 0.28 eV. In our tests on four oxides and nitrides, published n-type limits lay within about 0.2 eV of DD-RSH-CAM's, and three p-type ones between the two hybrids'.", "Se on In (3+) and Se on In (2+) are left out, since each doesn't hold that charge here, and takes electrons from the valence band or from distant atoms. Whether a defect holds a charge was tested only in PBEsol or r²SCAN, so a state that is left out might be held with the Fermi level between r²SCAN's band edge and HSE06's.", "Another form of this crystal is 1 meV per atom lower, so this one may be unstable to a distortion that this supercell can't hold."]}, "run_times": {"this_property": ["Our DFT code, r²SCAN single point, 2 runs (16 atoms): 13 s (24 k-points) and 29 s (96 k-points) on 4 vCPUs (Intel Xeon 6975P-C).", "Our DFT code, r²SCAN single point with band energies, 3 runs (16 atoms): from 15 s (24 k-points, bands at 4 k-points) to 53 s (54 k-points, bands at 4 k-points) on 4 vCPUs (Intel Xeon), summing to 2.0 min.", "Our DFT code, HSE06 single point (16 atoms, 36 k-points): 1.8 min on 16 vCPUs (AMD EPYC).", "Our DFT code, r²SCAN DFPT Γ-point phonons, permittivity and Born charges with their ground state (16 atoms, 36 k-points, further k-points of its own for the field's response): 73 s on 16 vCPUs (AMD EPYC).", "pydefect, finite-size charge corrections, 122 runs: 2 to 5 s each on 4 vCPUs, summing to 4.8 min.", "Our DFT code, r²SCAN DFPT permittivity and Born charges with their ground state (16 atoms, 36 k-points, further k-points of its own for the field's response): 3.3 min on 4 vCPUs (Intel Xeon 6975P-C).", "Our DFT code, RPA@r²SCAN dielectric matrix at one q-point with its ground state (16 atoms, 2 k-points, 1,730 empty bands, 150 eV screening cutoff): 1.9 min on 16 vCPUs (Intel Xeon).", "Our DFT code, DD-RSH-CAM single point (16 atoms, 36 k-points): 3.1 min on 16 vCPUs (Intel Xeon).", "Its runs, timed or not, include those on the perfect crystal, and any on an element, but not those behind its hull of competing phases."]}}